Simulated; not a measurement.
{"formula": "Sr2GaGe", "space_group": "P2_1/m", "property": "Bader charges", "method": {"name": "r²SCAN, with Bader's analysis of the density", "program": "our DFT code", "known_error": "In our tests on over 100 crystals, our DFT code's and VASP's mean charges of an element differed by 0.01 e in the median, and by about 0.3 e at most, in perchlorates, where our DFT code's match a calculation with all the electrons."}, "notes": ["A Bader charge is not an oxidation state: in a salt it's usually smaller, and in an alloy it also counts how the atoms share the space.", "Our own script averages the atoms' charges, and gives any maximum of the density on a bond between two like atoms of a non-metal or metalloid to those atoms.", "Electrons between the atoms, as in an electride, count as an atom's unless the density has a maximum there."], "structure": {"cell": {"a": 6.348, "b": 4.274, "c": 9.238, "beta": 107.62}, "sites": [["Sr", "2e", 0.2062, 0.25, 0.4289], ["Sr", "2e", 0.7119, 0.25, 0.9319], ["Ga", "2e", 0.65, 0.25, 0.2824], ["Ge", "2e", 0.1532, 0.25, 0.783]], "relaxed_in": "r²SCAN", "starting_structure": "a calculated one from the Alexandria database"}, "values": {"mean_charges_e": {"Sr": 1.31, "Ga": -1.07, "Ge": -1.56}, "mean_basin_volumes_Å3": {"Sr": 22.3, "Ga": 35.8, "Ge": 38.9}}, "ground_state": {"method": "r²SCAN", "program": "our DFT code", "energy_above_hull_meV_per_atom": 26, "magnetic_order": "none"}, "notes_on_the_results": {"notes": ["The remaining notes are on the crystal's structure and ground state.", "Another structure of this formula, one built by analogy with a form of Sr₂GaSi, in space group Amm2, lies 11 meV per atom below the crystal."]}, "run_times": {"this_property": ["Our DFT code, r²SCAN single point with Bader charges (8 atoms, 378 k-points): 15 s on 16 vCPUs (Intel Xeon)."]}}